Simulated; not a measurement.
{"formula": "ScZn11Al", "space_group": "C2/m", "property": "relaxed structure and formation energy", "method": {"name": "r²SCAN", "program": "dft", "known_error": "On alloys and other crystals with few anions or none in our tests, it missed measured formation enthalpies by 0.05 eV per atom and volumes by 1.5% on average. Its competing phases and elements may have used any of our builds. Put on one zero, their energies agreed within 0.13 meV per atom in nine of ten, but about one magnetic run in fifty ended in another state."}, "notes": ["A learned potential took the relaxation's first steps, and DFT finished it. No distortion of lower symmetry was looked for, except any that an order of spins or orbitals brings, so the crystal may be unstable against one.", "The hull is built from a list of measured and predicted phases of these elements, in the same method. Most of those were relaxed by a learned potential and then loosely by DFT, which in a few left the potential's cell as it was.", "In our tests the cohesive energies of 22 transition metals missed by 0.4 eV per atom on average, and a compound carries its elements' errors in proportion.", "The states at the Fermi level are averaged over about 0.1 eV.", "A label such as Zn1 counts that element's sites, in the structure's order.", "The formation energy is relative to hcp Sc (ferromagnetic in r²SCAN, unlike the real metal; the moments lower that metal by about 40 meV per Sc atom), hcp Zn and fcc Al.", "Our list of phases has no other structure of this formula, so none was compared."], "values": {"formation_energy_eV_per_atom": -0.151, "energy_above_hull_meV_per_atom": 11, "cohesive_energy_eV_per_atom": 1.98, "band_gap_eV": 0.0, "states_at_fermi_level_per_eV_per_atom": 0.23, "unenhanced_sommerfeld_coefficient_mJ_per_K2_per_mol_of_atoms": 0.54, "density_g_per_cm3": 6.79, "volume_Å3_per_atom": 14.88, "magnetic_order": "none", "dimensions_of_bonding": 3, "is_polar": false, "nearest_neighbours_Å": {"Zn–Zn": 2.52, "Zn–Al": 2.56, "Sc–Zn": 3.04}, "neighbours": {"Sc": "18 Zn at 3.04 to 3.33 Å and 2 Al at 3.31 Å", "Zn1": "8 Zn (4 at 2.54 and 4 at 2.68 Å), 2 Al at 2.59 Å and 2 Sc at 3.33 Å [icosahedron]", "Zn2": "10 Zn at 2.52 to 2.67 Å and 2 Sc at 3.32 Å [icosahedron]", "Zn3": "9 Zn at 2.52 to 2.87 Å, 1 Al at 2.56 Å and 2 Sc at 3.18 and 3.19 Å [distorted icosahedron]", "Zn4": "12 Zn at 2.56 to 3.17 Å, 1 Al at 2.68 Å and 1 Sc at 3.04 Å", "Al": "10 Zn (4 at 2.56, 2 at 2.59 and 4 at 2.68 Å) and 2 Sc at 3.31 Å [icosahedron]"}, "lowest_mixture_of_other_formulas": [{"formula": "ScZn12", "space_group": "I4/mmm", "share_of_atoms": 0.917, "formation_energy_eV_per_atom": -0.163, "structure_is_from": "the Materials Project"}, {"formula": "Al", "share_of_atoms": 0.058}, {"formula": "ScAl3", "space_group": "Pm-3m", "share_of_atoms": 0.026, "formation_energy_eV_per_atom": -0.481, "structure_is_from": "the Materials Project"}], "energy_above_that_mixture_meV_per_atom": 11}, "structure": {"cell": {"a": 5.175, "b": 12.223, "c": 6.626, "beta": 112.64}, "sites": [["Sc", "2a", 0, 0, 0], ["Zn", "2d", 0, 0.5, 0.5], ["Zn", "4e", 0.25, 0.25, 0], ["Zn", "8j", 0.1043, 0.3919, 0.2133], ["Zn", "8j", 0.1762, 0.1767, 0.3507], ["Al", "2c", 0, 0, 0.5]], "relaxed_in": "r²SCAN", "before_relaxation": {"source": "a calculated one from the Alexandria database", "space_group": "C2/m", "cell": {"a": 5.221, "b": 12.435, "c": 6.74, "beta": 112.68}, "sites": [["Sc", "2a", 0, 0, 0], ["Zn", "2d", 0, 0.5, 0.5], ["Zn", "4e", 0.25, 0.25, 0], ["Zn", "8j", 0.1026, 0.3924, 0.2124], ["Zn", "8j", 0.1754, 0.1764, 0.3505], ["Al", "2c", 0, 0, 0.5]]}}, "notes_on_the_results": {"notes": ["The relaxed crystal is itself among the listed phases, one from Alexandria.", "No lower state came from starting with parallel or opposed spins."]}, "run_times": {"relaxation_and_ground_state": ["The learned potential PET-MAD, first guess at the structure, which DFT may not use (13 atoms): 14 s on 4 vCPUs (Intel Xeon).", "r²SCAN single point, 2 runs (13 atoms): 12 s (192 k-points, light settings) and 17 s (48 k-points, spin-polarised) on 4 vCPUs (AMD EPYC).", "r²SCAN single point, 8 runs: from 7 s (13 atoms, 192 k-points, spin-polarised, light settings) to 22 s (26 atoms, 96 k-points, spin-polarised, light settings) on 16 vCPUs (AMD EPYC), summing to 2.0 min.", "r²SCAN relaxation, 2 runs (13 atoms): 16 s (240 k-points, 5 steps) and 20 s (450 k-points, 4 steps) on 16 vCPUs (AMD EPYC).", "r²SCAN single point with band energies (13 atoms, 240 k-points, bands at 338 k-points): 13 s on 16 vCPUs (AMD EPYC).", "Together these used 48 vCPU-minutes."]}}